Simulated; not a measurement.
{"formula": "Y3Mg3RhZn2", "space_group": "P-62m", "property": "orbital make-up of the electronic states", "method": {"name": "r²SCAN, with Löwdin's projections of the states", "program": "our DFT code", "known_error": "In our tests on 61 crystals, our DFT code and VASP agreed within 0.05 eV on a centre and 1 point on a share nine times in ten, but another choice of orbitals often changes a share by 10 to 60% of itself, and typically moves a centre by 0.1 eV, or by 0.3 for an early metal's d and 0.7 for a metal's p."}, "notes": ["Our DFT code projects the states on free atoms' orbitals, made orthogonal by Löwdin's method, and our own script averages over energy, so counts and shares are approximate.", "A shell's centre is the mean energy of the middle 80% of its filled states, over all its element's atoms, and its marks are the means around their 10% and 90% points. Its count includes its share of the bonds, so a formally empty shell has one too.", "In our tests against measurement (in arXiv:1505.05245 and arXiv:2007.11150), r²SCAN put the d states of Zn and Cd 1.6 to 3.2 eV too high.", "Energies are from the Fermi level, and states are counted down to −12 eV, or −17 for Y 4d and Zn 3d. A shell may have gaps between its marks, so its centre is a mean and needn't be a level. Weight in a distant band can pull a mark far out, and the centre too.", "Densities of states are of both spins, and are converged to about 5%, except beside narrow peaks and in dips. Those at the Fermi level are averaged over about 0.1 eV, so beside a steep edge they take in its tail.", "The rest of the states lies in shells that aren't named, such as most elements' outer s, or in no orbital, as between the atoms. Most metals' empty p shells aren't projected on, so their neighbours' counts and shares take in part of that weight.", "The d shell of Y is wide enough to take in part of the neighbours' states, so its weight in the filled states and at the Fermi level can be too high."], "structure": {"cell": {"a": 7.357, "c": 4.263}, "sites": [["Y", "3f", 0.4025, 0, 0], ["Mg", "3g", 0.7634, 0, 0.5], ["Rh", "1a", 0, 0, 0], ["Zn", "2d", "1/3", "2/3", 0.5]], "relaxed_in": "r²SCAN", "starting_structure": "a calculated one from the Open Quantum Materials Database"}, "values": {"filled_shells": {"Y 4d": {"electrons_per_atom": 2.4, "centre_eV": -1.52, "lower_mark_eV": -4.1, "upper_mark_eV": -0.1}, "Rh 4d": {"electrons_per_atom": 8.8, "centre_eV": -2.16, "lower_mark_eV": -2.9, "upper_mark_eV": -1.3}, "Zn 3d": {"electrons_per_atom": 9.9, "centre_eV": -7.19, "lower_mark_eV": -7.2, "upper_mark_eV": -7.1}}, "states_at_the_fermi_level_per_eV_per_atom": 1.14, "mean_states_per_eV_per_atom_in_ranges_from_the_fermi_level": {"−1.5 to 0 eV": 0.62, "−0.3 to 0 eV": 1.1, "0 to 0.3 eV": 1.05, "0 to 1.5 eV": 0.56}, "shares_at_the_fermi_level_percent": {"Y 4d": 59, "Rh 4d": 6, "the rest": 35}, "states_at_the_fermi_level_per_eV_per_atom_of_its_element": {"Y 4d": 2.02, "Rh 4d": 0.56, "Zn 3d": 0.019}}, "ground_state": {"method": "r²SCAN", "program": "our DFT code", "energy_above_hull_meV_per_atom": 43, "magnetic_order": "none"}, "notes_on_the_results": {"notes": ["Within 1.5 eV of the Fermi level the density of states, per eV and atom and averaged over about 0.1 eV, is highest (1.25) at −0.10 eV. It stays above half of that from −0.28 to +0.38 eV. Within 1.5 eV of the Fermi level it is lowest (0.28) at +1.20 eV."]}, "run_times": {"this_property": ["Our DFT code, r²SCAN single point with density of states (9 atoms, 288 k-points, 1,936-point k-mesh for the density of states): 17 s on 16 vCPUs (AMD EPYC)."]}}